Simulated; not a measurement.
{"formula": "AgZrO(AsO4)", "space_group": "C2/c", "property": "spin–orbit splittings at the band edges", "method": {"name": "r²SCAN with spin–orbit coupling", "program": "dft", "known_error": "In our tests on 11 semiconductors with no atom heavier than tellurium, r²SCAN's split-off energies were typically 5% under the measured ones (in Carrier and Wei, arXiv:cond-mat/0403409), while its gaps are usually too narrow, and its spin splittings have had only one test against measurement (Sakano et al., arXiv:1205.3005)."}, "notes": ["The bands, and so the gap, were made self-consistent with spin–orbit coupling, with no atom moved.", "The crystal has an inversion, which with time reversal keeps every level twofold, so no band's spins are split.", "The remaining notes are on the crystal's structure and ground state.", "r²SCAN puts Cu's and Ag's filled d levels too high, so such a compound's gap is typically 0.8 to 1.5 eV too narrow, and can close."], "values": {"r²SCAN_gap_without_the_coupling_eV": 2.61, "r²SCAN_gap_with_the_coupling_eV": 2.56, "valence_top_at": "Γ", "conduction_bottom_at": "Γ", "valence_spin_splitting_meV": 0, "valence_spin_splitting_coefficient_α_eV_Å": 0, "conduction_spin_splitting_meV": 0, "conduction_spin_splitting_coefficient_α_eV_Å": 0}, "structure": {"cell": {"a": 7.191, "b": 9.022, "c": 7.657, "beta": 115.51}, "sites": [["Ag", "4e", 0, 0.3226, 0.25], ["Zr", "4a", 0, 0, 0], ["As", "4e", 0, 0.6751, 0.25], ["O", "4e", 0, 0.0717, 0.25], ["O", "8f", 0.0878, 0.2182, 0.6205], ["O", "8f", 0.1844, 0.4393, 0.9018]], "relaxed_in": "r²SCAN", "starting_structure": "a calculated one from the Alexandria database"}, "ground_state": {"method": "r²SCAN", "program": "dft", "energy_above_hull_meV_per_atom": 27, "magnetic_order": "none"}, "notes_on_the_results": {"notes": ["Without the coupling, neither edge is a threefold level that lies clear of the other bands, so no split-off energy is given."]}, "run_times": {"this_property": ["r²SCAN+SOC single point with band energies (16 atoms, 45 k-points, with a search for the band edges over many further k-points): 17 s on 16 vCPUs (AMD EPYC)."]}}